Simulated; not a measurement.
{"formula": "C24H16FeN10Se2", "space_group": "P-1", "property": "relaxed structure and formation energy", "method": {"name": "r²SCAN+rVV10", "program": "dft", "known_error": "On molecular and organic crystals with hydrogen in our tests, none with a Hubbard U, it put 14 formation energies 0.1 eV per atom below their measured enthalpies, and made volumes 5% too small, on average. Its competing phases and elements may have used any of our builds. Put on one zero, their energies agreed within 0.13 meV per atom in nine of ten, but about one magnetic run in fifty ended in another state."}, "notes": ["The hull is built from a list of measured and predicted phases of these elements, in the same method. Most of those were relaxed by a learned potential and then loosely by DFT, which in a few left the potential's cell as it was.", "In our tests the cohesive energies of 22 transition metals missed by 0.4 eV per atom on average, and a compound carries its elements' errors in proportion.", "The formation energy leaves out zero-point energy, which matters with so much hydrogen.", "The cohesive energy is relative to free atoms, and not to free molecules.", "An organic compound can lie far above the hull and still keep, since its bonds change only over high barriers.", "The groups are judged by their atoms' distances, and leave out bonds to metals.", "A label such as C1 counts that element's sites, in the structure's order.", "Our list of phases has no other structure of this formula, so none was compared."], "caution": "Some of these results are doubtful; see the notes after them.", "values": {"formation_energy_eV_per_atom": 0.078, "energy_above_hull_meV_per_atom": 263, "cohesive_energy_eV_per_atom": 5.22, "band_gap_eV": 1.4, "gap_is_direct": true, "least_direct_gap_eV": 1.4, "density_g_per_cm3": 1.93, "volume_Å3_per_atom": 10.7, "magnetic_order": "none", "list_of_orders": [{"order": "spins opposed in none of the Fe–Fe pairs at 8.00 Å, all at 8.49 Å and none at 9.15 Å (3.4 μB on Fe)", "energy_meV_per_magnetic_atom": -0.5}, {"order": "spins opposed in all of the Fe–Fe pairs at 8.00 Å, none at 8.49 Å and none at 9.15 Å (3.4 μB on Fe)", "energy_meV_per_magnetic_atom": -0.3}, {"order": "spins opposed in none of the Fe–Fe pairs at 8.00 Å, none at 8.49 Å and all at 9.15 Å (3.4 μB on Fe)", "energy_meV_per_magnetic_atom": -0.1}, {"order": "parallel spins (3.4 μB on Fe)", "energy_meV_per_magnetic_atom": 0}], "covalent_groups_of_non_metals_per_formula_unit": {"CNSe": 2, "C11H8N4": 2}, "dimensions_of_bonding": 0, "is_polar": false, "nearest_neighbours_Å": {"C–H": 1.08, "C–N": 1.17, "N–N": 1.31, "C–Se": 1.78, "Fe–N": 1.91}, "neighbours": {"Fe": "6 N (2 at 1.91, 2 at 1.95 and 2 at 2.00 Å) [FeN₆ octahedron, angles 81 to 99°]", "C1": "1 N at 1.17 Å and 1 Se at 1.78 Å (N–C–Se 178°)", "C2 and C8": "1 H at 1.08 Å, 1 N at 1.34 to 1.36 Å and 1 C at 1.36 to 1.39 Å (N–C–C 118 to 123°)", "C3, C4, C7, C9, C10 and C11": "1 H at 1.08 to 1.09 Å and 2 C at 1.36 to 1.41 Å (C–C–C 118 to 121°)", "C5, C6 and C12": "1 N at 1.35 to 1.38 Å and 2 C at 1.39 to 1.43 Å", "N1": "1 C at 1.17 Å and 1 Fe at 1.91 Å (C–N–Fe 169°)", "N2": "2 N at 1.31 and 1.35 Å (106° apart)", "N3": "1 N at 1.31 Å, 1 C at 1.35 Å (N–N–C 112°) and 1 Fe at 1.95 Å", "N4": "2 C at 1.34 and 1.36 Å (118° apart) and 1 Fe at 2.00 Å", "N5": "1 N at 1.35 Å and 2 C at 1.36 and 1.38 Å", "H1, H2, H3, H4, H5, H6, H7 and H8": "1 C at 1.08 to 1.09 Å", "Se": "1 C at 1.78 Å"}, "lowest_mixture_of_other_formulas": [{"formula": "C", "share_of_atoms": 0.382}, {"formula": "C3H6N6", "space_group": "P2_1/c", "share_of_atoms": 0.354, "formation_energy_eV_per_atom": -0.23}, {"formula": "NH4FeSe2", "space_group": "C2/m", "share_of_atoms": 0.151, "formation_energy_eV_per_atom": -0.411, "structure_is_from": "our own calculations"}, {"formula": "NH3", "space_group": "P2_13", "share_of_atoms": 0.113, "formation_energy_eV_per_atom": -0.365, "structure_is_from": "the Materials Project"}], "energy_above_that_mixture_meV_per_atom": 263}, "structure": {"cell": {"a": 8.001, "b": 8.492, "c": 9.146, "alpha": 81.56, "beta": 71.43, "gamma": 74.87}, "sites": [["Fe", "1a", 0, 0, 0], ["C", "2i", 0.0075, 0.8003, 0.7435], ["C", "2i", 0.2309, 0.1687, 0.7273], ["C", "2i", 0.2913, 0.4814, 0.8731], ["C", "2i", 0.3449, 0.3538, 0.9713], ["C", "2i", 0.3557, 0.8337, 0.9854], ["C", "2i", 0.3811, 0.9549, 0.8588], ["C", "2i", 0.3934, 0.1907, 0.6225], ["C", "2i", 0.3987, 0.5126, 0.2674], ["C", "2i", 0.4204, 0.5487, 0.7535], ["C", "2i", 0.4446, 0.9097, 0.363], ["C", "2i", 0.4516, 0.0302, 0.2428], ["C", "2i", 0.4691, 0.71, 0.0512], ["N", "2i", 0.0034, 0.1343, 0.1484], ["N", "2i", 0.1745, 0.7137, 0.178], ["N", "2i", 0.1827, 0.8297, 0.0661], ["N", "2i", 0.2222, 0.0541, 0.845], ["N", "2i", 0.348, 0.6408, 0.1703], ["H", "2i", 0.1033, 0.2456, 0.7179], ["H", "2i", 0.1488, 0.5319, 0.8862], ["H", "2i", 0.2469, 0.3018, 0.0632], ["H", "2i", 0.289, 0.468, 0.3522], ["H", "2i", 0.3149, 0.8956, 0.4427], ["H", "2i", 0.3286, 0.1127, 0.2288], ["H", "2i", 0.3754, 0.6498, 0.6776], ["H", "2i", 0.3892, 0.2873, 0.5316], ["Se", "2i", 0.02, 0.6969, 0.5834]], "relaxed_in": "r²SCAN+rVV10", "before_relaxation": {"source": "a measured one from the Crystallography Open Database", "space_group": "P-1", "cell": {"a": 8.083, "b": 8.733, "c": 9.212, "alpha": 80.89, "beta": 71.07, "gamma": 74.68}, "sites": [["Fe", "1a", 0, 0, 0], ["C", "2i", 0.0093, 0.8002, 0.7466], ["C", "2i", 0.2353, 0.168, 0.7279], ["C", "2i", 0.2956, 0.4791, 0.8764], ["C", "2i", 0.3477, 0.3533, 0.974], ["C", "2i", 0.3538, 0.8337, 0.9854], ["C", "2i", 0.383, 0.955, 0.8571], ["C", "2i", 0.3976, 0.1886, 0.6254], ["C", "2i", 0.3984, 0.5169, 0.2685], ["C", "2i", 0.4243, 0.5437, 0.7551], ["C", "2i", 0.4448, 0.9092, 0.3612], ["C", "2i", 0.4534, 0.0299, 0.2423], ["C", "2i", 0.4674, 0.7108, 0.0505], ["N", "2i", 0.0011, 0.1339, 0.1504], ["N", "2i", 0.1738, 0.7166, 0.1805], ["N", "2i", 0.1828, 0.8315, 0.0669], ["N", "2i", 0.2241, 0.0525, 0.8456], ["N", "2i", 0.3471, 0.6444, 0.1695], ["H", "2i", 0.1299, 0.2359, 0.7157], ["H", "2i", 0.1739, 0.5226, 0.89], ["H", "2i", 0.263, 0.3116, 0.0541], ["H", "2i", 0.3136, 0.4749, 0.3481], ["H", "2i", 0.3351, 0.8958, 0.4294], ["H", "2i", 0.3488, 0.0996, 0.2304], ["H", "2i", 0.3858, 0.6294, 0.6907], ["H", "2i", 0.3993, 0.2699, 0.5467], ["Se", "2i", 0.0193, 0.6949, 0.5897]]}}, "measured": ["Measured at 120 K: a = 8.083 Å, b = 8.733 Å, c = 9.212 Å, α = 80.89°, β = 71.07° and γ = 74.68° (CrystEngComm, 2013; COD 7210672). The relaxed volume is 4.1% smaller. In the measured cell, the relaxed fractional coordinates put every atom but H within 0.06 Å of its measured place, and every H within 0.22 Å. A measured place of H is often rough, above all where it was found with X-rays, which hardly see H and put it too near the atom that it is bonded to."], "notes_on_the_results": {"notes": ["DFT reaches this structure both by itself and after a learned potential has taken the relaxation's first steps. No distortion of lower symmetry was looked for, except any that an order of spins or orbitals brings, so the crystal may be unstable against one.", "The strongest bonds, judged by their lengths, form separate FeC₂₄N₁₀H₁₆Se₂ groups, and the shortest contact between those is H–H at 2.27 Å. Between atoms other than H it is C–N at 3.26 Å.", "The formation energy is relative to ferromagnetic bcc Fe, graphite, N₂ molecules, H₂ molecules and trigonal Se.", "This is the lowest state found from 14 collinear starts. The list's distances and energies, per Fe, are from rougher runs with fewer k-points, on one structure close to the final one. With the two compared states relaxed and with the full k-points, this state lies 591 meV per Fe below parallel spins. The list leaves out further states, from +0.3 up.", "Other spin states of Fe were relaxed from the one that is given, of a net 0 μB per Fe, with any net moment held. They kept its symmetry, so another distortion could lower them. The state of 2 μB lies 842 meV per Fe higher. Holding a net 4 μB per Fe in place of 0 costs 1.7 eV with no atom moved, so that wasn't relaxed.", "The band gap is direct, at the zone-boundary point k = (0.5, 0, 0.5). Here k is in the reciprocal axes of the conventional cell.", "In our tests on crystals of molecules, so narrow a gap in r²SCAN+rVV10 was typically 40 to 50% narrower than HSE06's."]}, "run_times": {"relaxation_and_ground_state": ["The learned potential PET-OMat, first guess at the structure, which DFT may not use (53 atoms): 44 s on 4 vCPUs (AMD EPYC).", "r²SCAN+rVV10 single point, 28 runs: from 12 s (53 atoms, 36 k-points, light settings) to 93 s (106 atoms, 40 k-points, spin-polarised, light settings) on 16 vCPUs, summing to 15 min.", "r²SCAN+rVV10 relaxation, 15 runs: from 23 s (53 atoms, 80 k-points, 2 steps) to 6.1 min (106 atoms, 24 k-points, spin-polarised, 15 steps) on 16 vCPUs, summing to 25 min.", "r²SCAN+rVV10 single point with band energies, 2 runs (53 atoms, 3×3×3 k-mesh): 18 s (bands at 31 k-points) and 27 s (bands at 78 k-points) on 16 vCPUs (AMD EPYC).", "Together these used 11 vCPU-hours."]}}